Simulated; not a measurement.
{"formula": "Na2Hf2SnTe6", "space_group": "C2/m", "property": "electric field gradients and quadrupole couplings", "method": {"name": "r²SCAN+rVV10", "program": "dft", "known_error": "In our tests on 74 crystals, 83 quadrupole couplings of various elements lay typically 10% from the measured ones, and within 25% four times in five, though small ones can be far off."}, "notes": ["The gradients are for atoms at rest. Vzz is the tensor's principal value of largest size. A coupling is the size of eQVzz/h, for the isotope's tabulated quadrupole moment Q (Stone, IAEA, INDC(NDS)-0833, 2021). A site's number counts its element's sites in the structure's order.", "Spin–orbit coupling is left out, which can move the gradients at and beside Hf, Sn and Te. In our tests it moved some heavy elements' by next to nothing, and Bi's in Bi₂Se₃ by over half.", "The remaining notes are on the crystal's structure and ground state.", "Without spin–orbit coupling, a narrow gap in r²SCAN+rVV10 of a compound of Sb, Te, Hg or Tl can be too wide as well as too narrow."], "values": {"sites": {"Na": {"Vzz_1e21_V_per_m2": -0.059, "asymmetry": 0.49, "Vzz_axis": "at 44° to its shortest bond (to Te)", "isotope": "23Na", "quadrupole_coupling_size_MHz": 0.149, "highest_NQR_line_MHz": 0.078}, "Hf": {"Vzz_1e21_V_per_m2": -2.33, "asymmetry": 0.5, "isotope": "177Hf", "quadrupole_coupling_size_MHz": 190, "highest_NQR_line_MHz": 39.6}, "Sn": {"Vzz_1e21_V_per_m2": -4.03, "asymmetry": 0.33}, "Te1": {"Vzz_1e21_V_per_m2": 9.9, "asymmetry": 0.4}, "Te2": {"Vzz_1e21_V_per_m2": 10.6, "asymmetry": 0.51}}}, "structure": {"cell": {"a": 7.335, "b": 12.841, "c": 7.691, "beta": 107.66}, "sites": [["Na", "4g", 0, 0.1552, 0], ["Hf", "4h", 0, 0.3321, 0.5], ["Sn", "2c", 0, 0, 0.5], ["Te", "4i", 0.2891, 0, 0.2723], ["Te", "8j", 0.2495, 0.1771, 0.727]], "relaxed_in": "r²SCAN+rVV10", "starting_structure": "a calculated one from the Alexandria database"}, "ground_state": {"method": "r²SCAN+rVV10", "program": "dft", "energy_above_hull_meV_per_atom": 13, "magnetic_order": "none"}, "run_times": {"this_property": ["r²SCAN+rVV10 single point with electric field gradients (11 atoms, 5×5×5 k-mesh): 12 s on 16 vCPUs (Intel Xeon)."]}}